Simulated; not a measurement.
{"formula": "Ba4CoTaO8", "space_group": "Cmmm", "property": "relaxed structure and formation energy", "method": {"name": "r²SCAN+U (U = 2.3 eV on Co)", "program": "dft", "known_error": "On oxides and halides with a U in our tests, it missed measured formation enthalpies by 0.03 eV per atom and volumes by 1% on average. Its competing phases and elements may have used any of our builds. Put on one zero, their energies agreed within 0.13 meV per atom in nine of ten, but about one magnetic run in fifty ended in another state."}, "notes": ["A learned potential took the relaxation's first steps, and DFT finished it. No distortion of lower symmetry was looked for, except any that an order of spins or orbitals brings, so the crystal may be unstable against one.", "The values with spin–orbit coupling rest on a further run, with no atom moved and the spins started along c. All the others leave it out.", "The hull is built from a list of measured and predicted phases of these elements, in the same method. Most of those were relaxed by a learned potential and then loosely by DFT, which in a few left the potential's cell as it was.", "The energies of the metals with a U, and of O₂, F₂ and Cl₂, each have a shift that is fitted to measured formation enthalpies.", "A label such as Ba1 counts that element's sites, in the structure's order.", "The formation energy is relative to bcc Ba, Co's fitted energy, bcc Ta and O₂'s fitted energy.", "Our list of phases has no other structure of this formula, so none was compared.", "Its gap is called direct or indirect in the zone of the magnetic cell, which is twice as large as the crystal's primitive cell and folds its bands.", "In our tests on oxides, the gap in r²SCAN with a U missed measured ones by 0.5 eV on average, and was about as often too wide as too narrow.", "r²SCAN+U can choose the wrong magnetic order, or give one to a crystal that really has none."], "caution": "Some of these results are doubtful; see the notes after them.", "values": {"formation_energy_eV_per_atom": -2.89, "energy_above_hull_meV_per_atom": 0, "band_gap_eV": 1.81, "gap_is_direct": false, "least_direct_gap_eV": 1.86, "density_g_per_cm3": 6.87, "volume_Å3_per_atom": 15.84, "magnetic_order": "antiferromagnetic", "kind_of_order_is_decided_in_this_method": false, "net_moment_μB_per_formula_unit": 0.0, "formation_energy_with_spin_orbit_eV_per_atom": -2.89, "band_gap_with_spin_orbit_eV": 1.8, "dimensions_of_bonding": 3, "is_polar": false, "nearest_neighbours_Å": {"Co–O": 1.93, "Ta–O": 1.98, "Ba–O": 2.68}, "neighbours": {"Ba1 and Ba2": "9 O at 2.68 to 2.91 Å", "Co": "6 O (2 at 1.93 and 4 at 2.12 Å) [CoO₆ octahedron, uneven bonds]", "Ta": "6 O (4 at 1.98 and 2 at 2.02 Å) [TaO₆ octahedron]", "O1": "1 Co at 1.93 Å and 5 Ba (1 at 2.75, 2 at 2.90 and 2 at 2.91 Å)", "O2": "1 Ta at 2.02 Å and 5 Ba (1 at 2.68, 2 at 2.90 and 2 at 2.91 Å)", "O3": "1 Ta at 1.98 Å, 1 Co at 2.12 Å (Ta–O–Co 180°) and 4 Ba (2 at 2.78 and 2 at 2.79 Å)"}, "shortest_distances_of_other_pairs_Å": {"Ba–Co": 3.45, "Ba–Ta": 3.46, "Ba–Ba": 3.74}, "lowest_mixture_of_other_formulas": [{"formula": "Ba3CoTa2O9", "space_group": "P-3m1", "share_of_atoms": 0.536, "formation_energy_eV_per_atom": -3.151, "structure_is_from": "the Materials Project"}, {"formula": "Ba3CoO5", "space_group": "I4/mcm", "share_of_atoms": 0.321, "formation_energy_eV_per_atom": -2.399, "structure_is_from": "the Materials Project"}, {"formula": "BaO", "space_group": "Fm-3m", "share_of_atoms": 0.143, "formation_energy_eV_per_atom": -2.833, "structure_is_from": "the Materials Project"}], "energy_above_that_mixture_meV_per_atom": -26}, "structure": {"cell": {"a": 5.816, "b": 13.144, "c": 5.802}, "sites": [["Ba", "4i", 0, 0.3558, 0], ["Ba", "4j", 0, 0.1423, 0.5], ["Co", "2a", 0, 0, 0], ["Ta", "2c", 0.5, 0, 0.5], ["O", "4i", 0, 0.1467, 0], ["O", "4j", 0, 0.3463, 0.5], ["O", "8o", 0.2592, 0, 0.258]], "relaxed_in": "r²SCAN+U (U = 2.3 eV on Co)", "before_relaxation": {"source": "a calculated one, made by putting other elements into a structure from the Materials Project or the Crystallography Open Database and relaxing it with the learned potential PET-OMat", "space_group": "Cmmm", "cell": {"a": 5.871, "b": 13.336, "c": 5.844}, "sites": [["Ba", "4i", 0, 0.3561, 0], ["Ba", "4j", 0, 0.1428, 0.5], ["Co", "2a", 0, 0, 0], ["Ta", "2c", 0.5, 0, 0.5], ["O", "4i", 0, 0.1467, 0], ["O", "4j", 0, 0.3468, 0.5], ["O", "8o", 0.2593, 0, 0.2579]]}}, "notes_on_the_results": {"notes": ["Through its 9 O, Ba1 shares faces with 5 Ba, 2 Co and 2 Ta, edges with 4 Ba, and corners with 8 Ba and 1 Co. Through its 9 O, Ba2 shares faces with 5 Ba, 2 Co and 2 Ta, edges with 4 Ba, and corners with 8 Ba and 1 Ta. Through its 6 O, Co shares faces with 8 Ba, and corners with 2 Ba and 4 Ta. Through its 6 O, Ta shares faces with 8 Ba, and corners with 2 Ba and 4 Co.", "The relaxed crystal is itself among the listed phases, one from our own calculations.", "Occupations of the d shells' natural orbitals, out of 1 for each spin, with U = 2.3 eV on Co: Co, majority 1.00 × 3, 0.99 × 2 and minority 0.99, 0.41, 0.19, 0.18, 0.17.", "The electrons with a U may settle in several states, and this is the lowest that a search found in this cell."]}, "run_times": {"relaxation_and_ground_state": ["r²SCAN+U single point, 16 runs: from 8 s (14 atoms, 48 k-points, spin-polarised) to 23 s (28 atoms, 18 k-points, spin-polarised, light settings) on 4 vCPUs (AMD EPYC), summing to 4.1 min.", "r²SCAN+U single point, 4 runs (spin-polarised): from 12 s (28 atoms, 24 k-points, light settings) to 34 s (28 atoms, 120 k-points) on 16 vCPUs (AMD EPYC), summing to 72 s.", "r²SCAN+U search for the lowest filling of the orbitals, 3 runs (spin-polarised, light settings): from 12 s to 20 s (both of those: 14 atoms, 3×3×3 k-mesh) on 4 vCPUs (AMD EPYC), summing to 49 s.", "r²SCAN+U relaxation, 2 runs (14 atoms, spin-polarised): 8 s (48 k-points, 4 steps) and 14 s (96 k-points, 5 steps) on 16 vCPUs (AMD EPYC).", "r²SCAN+U relaxation (14 atoms, 48 k-points, 6 steps): 18 s on 4 vCPUs (AMD EPYC).", "r²SCAN+U single point with band energies, 3 runs (28 atoms, spin-polarised): from 13 s (18 k-points, bands at 12 k-points) to 52 s (120 k-points, bands at 45 k-points) on 16 vCPUs (AMD EPYC), summing to 1.9 min.", "r²SCAN+U+SOC single point with band energies (28 atoms, 18 k-points, bands at 12 k-points): 3.2 min on 16 vCPUs (AMD EPYC).", "Together these used 2.1 vCPU-hours."]}}